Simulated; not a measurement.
{"formula": "Sc2O3", "space_group": "C2/m", "property": "point defect", "of": {"defect": "S on O's site", "site": ["O", "2a", 0, 0, 0]}, "method": {"name": "r²SCAN supercell at one k-point, searched from several starting structures in PBEsol, relaxed in VASP, given its energies by single points in our DFT code, corrected for its size, and set against HSE06's band edges", "program": "VASP 6.6.1 for the supercells' structures, with our DFT code for their energies, our DFT code for the band edges and the permittivity, and pydefect 0.10.1 for the correction", "known_error": "This sort of defect wasn't checked systematically, but donors' levels deeper than 0.1 eV were 0.4 eV from measured ones on average, and anion vacancies' 0.6 eV; formation energies were 0.5 eV off for Schottky and Frenkel pairs, nearly all in halides, and a like calculation of neutral oxygen vacancies was 0.8 eV off. All those tests but the oxygen vacancies' had VASP's energies for the supercells, and not our DFT code's. The cells weren't relaxed again in our DFT code, which would usually change the energies only slightly. A capture's relaxation and emission peak are more sensitive to that."}, "notes": ["The remaining notes are on the crystal's structure and ground state.", "The gap in r²SCAN is typically 20 to 30% too narrow, by our tests."], "caution": "The crystal's structure or ground state is in some doubt; see the notes after the results.", "structure": {"cell": {"a": 13.244, "b": 3.192, "c": 7.995, "beta": 100.61}, "sites": [["Sc", "4i", 0.1358, 0, 0.4867], ["Sc", "4i", 0.1917, 0, 0.1365], ["Sc", "4i", 0.4689, 0, 0.184], ["O", "2a", 0, 0, 0], ["O", "4i", 0.033, 0, 0.6586], ["O", "4i", 0.2907, 0, 0.3785], ["O", "4i", 0.3263, 0, 0.0349], ["O", "4i", 0.3741, 0, 0.7206]], "relaxed_in": "r²SCAN", "starting_structure": "a calculated one from the Open Quantum Materials Database"}, "values": {"host_band_gap_eV": 5.23, "stable_charges": [4, 2, 0], "further_charges_may_be_stable": true, "transition_levels": [{"charges": "+4/+2", "above_valence_band_eV": 0.73, "below_conduction_band_eV": 4.5}, {"charges": "+2/0", "above_valence_band_eV": 1.23, "below_conduction_band_eV": 4.0}], "formation_energy_with_fermi_level_at_valence_band_top_eV": {"+4": null, "+3": -1.34, "+2": null, "+1": 0.88, "0": 1.67}, "formation_energy_with_fermi_level_in_mid_gap_eV": 1.67, "growth_for_these_energies": {"favours_the_defect": "most", "chemical_potentials_from_elements_at_0_K_eV": {"S": 0.0, "O": -2.27}, "in_equilibrium_with": ["solid Sc₂O₂S from the Materials Project"]}, "capture_of_a_carrier": {"charge_before": 2, "captures": "electron", "zero_phonon_line_eV": 3.57, "relaxation_energy_eV": 2.87, "mean_phonon_energy_meV": 39, "huang_rhys_factor": 72.8, "classical_barrier_to_nonradiative_capture_eV": 0.04, "emission_peak_if_radiative_eV": null, "emission_width_at_300_K_eV": null}}, "ground_state": {"method": "r²SCAN", "program": "our DFT code", "energy_above_hull_meV_per_atom": 66, "magnetic_order": "none"}, "notes_on_the_results": {"notes": ["Charges from +4 to −2 were calculated, in a supercell of 75 atoms whose images lie 9.5 Å apart. There, at one mean-value k-point, away from Γ, VASP relaxed 27 defect structures with PBEsol, and then, with r²SCAN, the best at each charge that the defect held. A relaxation stops, often at its first step in the second functional, once it is predicted to gain under 4 meV more in the first or 8 meV in the second, and that gain is counted. One that runs out of steps may have up to 50 meV left. The size correction (after Kumagai and Oba) uses a static permittivity of 22 to 26 by axis. Of three sites it is on the one that is lowest at a charge of 0, by 0.56 and 0.79 eV in PBEsol. Its other charges were started only there, and on another site its levels may differ. Of the five sites that O has, only three were calculated.", "Aligned by the mean electrostatic potential, HSE06's valence-band top lies 0.66 eV below r²SCAN's, and its conduction-band bottom 0.50 eV above r²SCAN's, whose gap is 4.06 eV with the supercell's settings. Unless it is said below, a deep level stays put while those edges move, so its depth changes by that edge's shift.", "The formation energies and levels are from single points in our DFT code with r²SCAN, at the same k-point, on the structures that VASP relaxed: the perfect cell's and the defect's at charges of +4, +3, +2, +1 and 0, and also as the trapped hole distorts it. The elements' energies are our DFT code's too, as the chemical potentials are. The structures, the spins, the orbitals that decide which states count and the relaxation that follows a capture are VASP's. So are r²SCAN's own gap and band edges above, and the energy by which the perfect crystal traps a carrier, which therefore compares only roughly with the energies here.", "The level (+4/+2) takes more than one electron at once (negative U), and there the charge +3 lies 0.17 eV higher. The level (+2/0) takes more than one electron at once (negative U), and there the charge +1 lies 0.44 eV higher.", "At a charge of 0, it has 6 Sc at 2.47 to 2.58 Å and 6 O at 2.88 to 2.92 Å, where O had 6 Sc at 2.26 to 2.57 Å and 6 O at 2.85 Å. At a charge of +2, it has 1 O at 1.67 Å and 2 Sc at 2.59 to 2.72 Å, where O had 6 Sc at 2.26 to 2.57 Å (of which 4 Sc are now 2.54 to 2.61 Å away), and lies 0.3 Å off the site, and one O atom has moved 0.9 Å towards the defect's site. At a charge of +4, it has 2 O at 1.63 Å and 1 Sc at 2.38 Å, where O had 6 Sc at 2.26 to 2.57 Å (of which 5 Sc are now 2.50 to 3.68 Å away), and lies 1.2 Å off the site, and 2 Sc atoms have moved 0.6 to 0.7 Å away from the defect's site.", "At a charge of +2 the defect can capture an electron from the conduction-band bottom, which frees 3.57 eV. The atoms then move, by 7.3 amu^½ Å in mass-weighted distance, and give 2.87 eV to phonons, so the emission peaks at 0.69 eV. Of that relaxation, 0.29 eV is the correction for the cell's size, mostly for the ions' polarisation beyond it. The motion and its forces are only those within the cell. By the forces that set off that motion, the phonons' mean energy is 39 meV, and so the Huang–Rhys factor is 73. That makes the band 0.79 eV wide at half its height in the cold, and 0.99 eV at 300 K. The two states' parabolas cross 0.04 eV up, which is the classical barrier to capture without light. Any error in HSE06's gap passes into these energies. This capture is at the level (+2/+1), 1.66 eV above the valence-band top and 3.57 eV below the conduction-band bottom. That isn't among the levels above, since the state at a charge of +1 misses being stable by 0.44 eV where it comes nearest. In that state, with one unpaired electron and 33% of the atoms' spin on one S, it has 6 Sc at 2.49 to 2.66 Å and 10 O at 2.85 to 2.99 Å, where O had 6 Sc at 2.26 to 2.57 Å and 10 O at 2.84 to 2.99 Å. Stiff modes rule the phonons' mean energy, so the Huang–Rhys factor is a lower bound. By these energies so much of what the capture frees goes to phonons that it would hardly give light, so its peak and width are only for information. The electron is taken from its band's edge, though by this method it first traps itself in this crystal, by perhaps 0.24 eV, which would lower the zero-phonon line by as much. In our tests in GaN, this method's emission peaks were 0.15 to 0.9 eV too low.", "O₂ is taken as no richer than at 1000 K and 1 bar, and all else is at 0 K. With the Fermi level near enough to the valence-band top its energy is below zero, so it would form until it had pushed the Fermi level back.", "The size correction reaches 2.1 eV, so the energy at a charge of +4 is less sure. No charge more positive than +4 was calculated, though it may reach one, so a level may be missing, and the formation energy too high. An electron that might trap itself beside it wasn't sought. Only the nearest neighbours are listed, so longer bonds may be left out. HSE06 often makes so wide a gap too narrow, by a few tenths of an eV or, in the widest, by over 2 eV, so levels may lie further from one edge or both than is given, and one just inside the true gap may be missed. The edges' error also passes into the formation energies of charged states, and of those with a shallow or localised carrier.", "With two or more holes, this defect may have a lower structure than the search found, since the atoms around it can then bond or move in more ways than were tried. So the values that this is likeliest to change aren't given, and the others are for the structures that were found.", "The remaining notes are on the crystal's structure and ground state.", "The crystal lies 66 meV per atom above another structure of this formula, a measured one (COD 4501808) in space group Ia-3."]}, "run_times": {"this_property": ["Our DFT code, r²SCAN single point, 8 runs: from 5 s (15 atoms, 60 k-points) to 83 s (75 atoms, 1 k-point, spin-polarised, charged cell) on 4 vCPUs (Intel Xeon), summing to 5.8 min.", "Our DFT code, HSE06 single point with band energies (15 atoms, 36 k-points, bands at 4 k-points): 59 s on 16 vCPUs (AMD EPYC).", "Our DFT code, r²SCAN single point with band energies (15 atoms, 144 k-points, bands at 4 k-points): 13 s on 4 vCPUs (Intel Xeon 6975P-C).", "Our DFT code, r²SCAN DFPT Γ-point phonons, permittivity and Born charges with their ground state (15 atoms, 60 k-points, further k-points of its own for the field's response): 23 s on 16 vCPUs (AMD EPYC).", "pydefect, finite-size charge corrections, 35 runs: 2 to 5 s each on 4 vCPUs, summing to 87 s.", "Our DFT code, r²SCAN single point with band energies (15 atoms, 144 k-points, bands at 15 k-points): 15 s on 4 vCPUs (Intel Xeon).", "Its runs, timed or not, include those on the perfect crystal, and any on an element, but not those behind its hull of competing phases."]}}